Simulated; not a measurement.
{"material": "amorphous Be₀.₆La₀.₄O₁.₂ on 4H-SiC", "family": "amorphous insulators on GaN and silicon carbide", "design": {"channel": "4H-SiC", "host": "Be", "guest": "La", "share": 0.4, "nitrogen": 0}, "what": "one cell of amorphous Be₀.₆La₀.₄O₁.₂", "formula": "Be33La22O66", "method": "Quenched from the melt with the learned potential PET-MAD, which also gave the vibrations, and relaxed with its cell in r²SCAN (our DFT code). The gap with vibrations is from one snapshot, so its difference from the gap at rest is noisy. A gap is at Γ. It passes over one filled level for every 20 anions, and up to as many empty ones that are spread over fewer than ten atoms. The optical permittivity is from r²SCAN in VASP.", "check_against_measurements": {"summary": "Barriers for holes were compared with 18 photoemission values from three groups, mostly of simple oxides on GaN. A change of insulator within one group's values was 0.63 eV off, against 1.03 eV for predicting no change, but among the metal oxides alone it was hardly better than predicting no change. Barriers for electrons failed the same check (1.6 eV off, no better than no change), and oxynitrides, the interface's own dipole and the other properties are unchecked.", "properties": {"barrier for holes": {"bar": "missed, with an error in a change of 0.63 eV, where 0.5 was allowed and predicting no change gives 1.03", "least_change_taken_as_resolved": "0.65 eV"}}, "failed": {"barrier for electrons": "an error in a change of 1.63 eV, against a bar of 0.50 and 1.60 for predicting no change"}}, "known_limit": "Against 12 measured cases on GaN and SiC, ten of this method's conduction edges were within about 0.8 eV, as often high as low. MgO's was about 3 eV too low, and that of an oxide of Al and Ti 1.5 eV too high. So a change in the barrier for electrons between insulators was no better than predicting none.", "caveats": ["By our own rule, a cell is partly crystallised if its cations' strongest Bragg peak is over half a perfect crystal's. Glassy ones have 0.15 to 0.4 of it, and some lie between.", "The hybrid's gaps of these glasses can miss those of real films by about 2 eV either way. Silica's is 9.9 eV against a measured 8.9 (Afanas'ev and Stesmans, 2000), and MgO's barriers on GaN are 2.3 eV for holes and 0.1 for electrons, against a measured 1.2 and 2.8 (Supardan and colleagues, 2019)."], "quench_ps": 13.8, "partly_crystallised": false, "density_g_cm3": 4.893, "optical_permittivity_zz": 3.617, "gap_ev": {"r2scan": 4.396, "hse06": 5.507, "dielectric_dependent_pbe0": 6.492, "dielectric_dependent_pbe0_with_vibrations": 6.216}, "cations": {"Be": {"anions_around": 3.485, "median_bond_angstrom": 1.602}, "La": {"anions_around": 7.227, "median_bond_angstrom": 2.514}}, "largest_force_left_ev_angstrom": 0.03, "structure_from_learned_potential": {"lattice_angstrom": [[11.419, 0.0, 0.0], [0.0, 11.419, 0.0], [0.0, 0.0, 11.419]], "sites_fractional": [["O", 0.494, 0.63, 0.583], ["Be", 0.5054, 0.0863, 0.7331], ["O", 0.5385, 0.1946, 0.8051], ["O", 0.5171, 0.5919, 0.987], ["Be", 0.8118, 0.0234, 0.7564], ["O", 0.0678, 0.8413, 0.9591], ["Be", 0.4268, 0.2082, 0.3828], ["La", 0.0546, 0.7513, 0.147], ["O", 0.7206, 0.948, 0.0027], ["Be", 0.688, 0.8893, 0.6703], ["La", 0.6255, 0.3584, 0.2417], ["O", 0.3741, 0.1342, 0.9879], ["O", 0.2171, 0.8727, 0.2554], ["La", 0.258, 0.2006, 0.1672], ["O", 0.1008, 0.5836, 0.8657], ["O", 0.7868, 0.362, 0.4226], ["O", 0.8541, 0.8309, 0.4528], ["O", 0.1007, 0.2395, 0.0114], ["Be", 0.6256, 0.8821, 0.0986], ["Be", 0.0358, 0.9223, 0.8437], ["O", 0.7773, 0.9881, 0.6299], ["O", 0.312, 0.2425, 0.4447], ["O", 0.4235, 0.4121, 0.2184], ["O", 0.9451, 0.6954, 0.6234], ["O", 0.7204, 0.7286, 0.882], ["Be", 0.0644, 0.1468, 0.4237], ["La", 0.8053, 0.9811, 0.2272], ["La", 0.9547, 0.403, 0.2999], ["Be", 0.8087, 0.95, 0.5011], ["Be", 0.9368, 0.4394, 0.8061], ["La", 0.5915, 0.7309, 0.4196], ["Be", 0.9823, 0.8582, 0.4101], ["O", 0.4288, 0.1293, 0.274], ["Be", 0.6606, 0.855, 0.9043], ["Be", 0.0249, 0.145, 0.0907], ["La", 0.2256, 0.0211, 0.6818], ["O", 0.8505, 0.2622, 0.6397], ["Be", 0.5106, 0.7085, 0.9238], ["O", 0.7044, 0.7737, 0.6089], ["La", 0.3645, 0.312, 0.8469], ["O", 0.1152, 0.0336, 0.1146], ["O", 0.6191, 0.9132, 0.783], ["O", 0.0825, 0.8372, 0.4962], ["La", 0.6498, 0.6002, 0.72], ["O", 0.0857, 0.8448, 0.7337], ["La", 0.4675, 0.4324, 0.5167], ["O", 0.1176, 0.0307, 0.868], ["Be", 0.0426, 0.7894, 0.6161], ["O", 0.8577, 0.5214, 0.7389], ["Be", 0.903, 0.5524, 0.5999], ["Be", 0.4852, 0.8799, 0.7518], ["La", 0.9213, 0.7122, 0.8428], ["O", 0.6499, 0.4153, 0.5985], ["O", 0.9758, 0.4513, 0.5384], ["O", 0.7761, 0.1225, 0.8427], ["Be", 0.7174, 0.4737, 0.4782], ["Be", 0.8996, 0.3312, 0.5268], ["O", 0.5498, 0.8153, 0.9995], ["O", 0.5251, 0.0801, 0.6015], ["O", 0.4521, 0.8583, 0.6108], ["O", 0.2227, 0.2152, 0.7355], ["O", 0.7978, 0.441, 0.1394], ["O", 0.7873, 0.045, 0.41], ["Be", 0.1231, 0.9809, 0.2506], ["La", 0.5791, 0.1289, 0.0071], ["O", 0.2788, 0.7062, 0.6412], ["O", 0.1538, 0.094, 0.3316], ["O", 0.9091, 0.6508, 0.0351], ["La", 0.0944, 0.4443, 0.0398], ["La", 0.1522, 0.3342, 0.5701], ["O", 0.2681, 0.5208, 0.4849], ["Be", 0.8267, 0.725, 0.5471], ["Be", 0.8261, 0.0233, 0.9407], ["Be", 0.8054, 0.4238, 0.0056], ["O", 0.6963, 0.8061, 0.1984], ["O", 0.9013, 0.0971, 0.0308], ["O", 0.2439, 0.6784, 0.0782], ["O", 0.4546, 0.7433, 0.8009], ["La", 0.0087, 0.1981, 0.8389], ["O", 0.5433, 0.2705, 0.4114], ["O", 0.1602, 0.3658, 0.2277], ["Be", 0.1395, 0.4919, 0.7766], ["Be", 0.4158, 0.4047, 0.0846], ["O", 0.7862, 0.5903, 0.5199], ["Be", 0.2463, 0.1129, 0.4448], ["La", 0.7052, 0.3197, 0.7791], ["O", 0.6089, 0.5167, 0.3849], ["O", 0.4078, 0.7072, 0.319], ["O", 0.2961, 0.4024, 0.0211], ["La", 0.281, 0.8158, 0.4472], ["O", 0.4114, 0.9977, 0.7987], ["O", 0.7188, 0.1825, 0.1525], ["O", 0.5474, 0.9759, 0.1621], ["O", 0.8968, 0.9485, 0.8348], ["O", 0.9913, 0.2556, 0.4403], ["O", 0.5214, 0.9407, 0.3966], ["O", 0.0675, 0.5742, 0.2324], ["O", 0.9541, 0.2249, 0.1877], ["Be", 0.3532, 0.0184, 0.9235], ["Be", 0.8474, 0.1944, 0.1165], ["Be", 0.2655, 0.5764, 0.6088], ["Be", 0.5027, 0.0168, 0.2853], ["O", 0.7028, 0.4702, 0.9322], ["O", 0.2848, 0.9165, 0.9782], ["O", 0.1299, 0.1211, 0.5399], ["O", 0.5255, 0.3511, 0.0228], ["O", 0.3237, 0.0089, 0.4946], ["O", 0.9033, 0.3758, 0.925], ["O", 0.994, 0.9121, 0.2857], ["Be", 0.5598, 0.4667, 0.9372], ["Be", 0.4644, 0.9798, 0.5243], ["O", 0.5218, 0.4423, 0.8017], ["La", 0.2389, 0.7323, 0.8661], ["Be", 0.4193, 0.726, 0.6528], ["La", 0.7132, 0.6394, 0.0754], ["Be", 0.149, 0.9651, 0.9927], ["La", 0.6937, 0.181, 0.5211], ["La", 0.3772, 0.8182, 0.1441], ["La", 0.2697, 0.5328, 0.2735], ["O", 0.2542, 0.4836, 0.7088], ["O", 0.0561, 0.3885, 0.7675]]}, "structure_after_r2scan": {"lattice_angstrom": [[11.687, 0.041, 0.016], [0.041, 11.459, 0.102], [0.016, 0.102, 11.175]], "sites_fractional": [["O", 0.4947, 0.6343, 0.5808], ["Be", 0.507, 0.089, 0.7304], ["O", 0.5424, 0.1983, 0.7982], ["O", 0.5212, 0.5907, 0.9971], ["Be", 0.8089, 0.0205, 0.7568], ["O", 0.0712, 0.8435, 0.957], ["Be", 0.4283, 0.2087, 0.3808], ["La", 0.0598, 0.7513, 0.1454], ["O", 0.7231, 0.9419, 0.0067], ["Be", 0.6857, 0.8912, 0.6662], ["La", 0.6314, 0.3562, 0.2377], ["O", 0.377, 0.1358, 0.9923], ["O", 0.2173, 0.8747, 0.2557], ["La", 0.2567, 0.1991, 0.1739], ["O", 0.0957, 0.5823, 0.8707], ["O", 0.7867, 0.3606, 0.4241], ["O", 0.8567, 0.8382, 0.4475], ["O", 0.0979, 0.2362, 0.004], ["Be", 0.6235, 0.8795, 0.1031], ["Be", 0.0357, 0.9215, 0.8373], ["O", 0.7758, 0.9888, 0.6286], ["O", 0.3107, 0.2388, 0.4357], ["O", 0.4265, 0.4129, 0.2335], ["O", 0.9396, 0.6983, 0.6204], ["O", 0.722, 0.7261, 0.88], ["Be", 0.0651, 0.146, 0.4314], ["La", 0.8079, 0.9734, 0.2251], ["La", 0.9552, 0.4019, 0.3032], ["Be", 0.8042, 0.9527, 0.4973], ["Be", 0.933, 0.4354, 0.8024], ["La", 0.593, 0.7363, 0.4103], ["Be", 0.9836, 0.857, 0.4059], ["O", 0.4341, 0.1312, 0.2702], ["Be", 0.6619, 0.8501, 0.9057], ["Be", 0.0267, 0.1433, 0.0888], ["La", 0.2382, 0.028, 0.6902], ["O", 0.8523, 0.266, 0.65], ["Be", 0.5095, 0.7062, 0.9307], ["O", 0.7019, 0.7795, 0.5979], ["La", 0.3703, 0.3204, 0.8507], ["O", 0.1181, 0.0356, 0.1123], ["O", 0.6201, 0.9083, 0.7828], ["O", 0.0832, 0.8247, 0.4869], ["La", 0.648, 0.6029, 0.7173], ["O", 0.0844, 0.8415, 0.7291], ["La", 0.4704, 0.4454, 0.4936], ["O", 0.1103, 0.0334, 0.8598], ["Be", 0.04, 0.7866, 0.6114], ["O", 0.8563, 0.5228, 0.7388], ["Be", 0.9002, 0.554, 0.5974], ["Be", 0.4866, 0.88, 0.756], ["La", 0.9199, 0.7144, 0.8431], ["O", 0.6468, 0.4197, 0.5957], ["O", 0.9733, 0.4525, 0.5361], ["O", 0.7729, 0.1186, 0.8447], ["Be", 0.7189, 0.4758, 0.4749], ["Be", 0.9021, 0.3306, 0.5327], ["O", 0.5543, 0.812, 0.0025], ["O", 0.5282, 0.0733, 0.5969], ["O", 0.4461, 0.8598, 0.6169], ["O", 0.2501, 0.2218, 0.727], ["O", 0.8043, 0.445, 0.1439], ["O", 0.7708, 0.0465, 0.4043], ["Be", 0.1224, 0.9807, 0.2498], ["La", 0.5798, 0.1251, 0.0051], ["O", 0.2839, 0.7019, 0.6442], ["O", 0.1496, 0.091, 0.336], ["O", 0.9022, 0.6732, 0.0444], ["La", 0.0883, 0.4303, 0.0393], ["La", 0.1596, 0.3372, 0.5673], ["O", 0.2689, 0.5187, 0.4855], ["Be", 0.8249, 0.7287, 0.5414], ["Be", 0.8255, 0.0195, 0.9432], ["Be", 0.8044, 0.4222, 0.009], ["O", 0.6872, 0.804, 0.2096], ["O", 0.9035, 0.0911, 0.0324], ["O", 0.2498, 0.6828, 0.0781], ["O", 0.4541, 0.742, 0.8066], ["La", 0.9928, 0.1931, 0.8327], ["O", 0.5434, 0.2692, 0.4122], ["O", 0.1576, 0.3603, 0.238], ["Be", 0.1337, 0.4904, 0.7804], ["Be", 0.417, 0.3999, 0.0969], ["O", 0.7859, 0.5932, 0.5157], ["Be", 0.2456, 0.1123, 0.4458], ["La", 0.7019, 0.3251, 0.7827], ["O", 0.6187, 0.5213, 0.3735], ["O", 0.4027, 0.7031, 0.318], ["O", 0.2971, 0.4007, 0.0365], ["La", 0.2829, 0.8146, 0.4503], ["O", 0.4232, 0.0012, 0.8054], ["O", 0.723, 0.1853, 0.1432], ["O", 0.5464, 0.9759, 0.1588], ["O", 0.8972, 0.9482, 0.8335], ["O", 0.9895, 0.2517, 0.4484], ["O", 0.5091, 0.9325, 0.393], ["O", 0.0668, 0.5665, 0.2187], ["O", 0.9551, 0.2281, 0.1824], ["Be", 0.3584, 0.0219, 0.9273], ["Be", 0.8506, 0.192, 0.1136], ["Be", 0.2675, 0.5736, 0.6119], ["Be", 0.5017, 0.0165, 0.2829], ["O", 0.7005, 0.4675, 0.9401], ["O", 0.2816, 0.9213, 0.9698], ["O", 0.1339, 0.1241, 0.5481], ["O", 0.5242, 0.35, 0.0308], ["O", 0.3223, 0.0087, 0.4954], ["O", 0.8959, 0.371, 0.9238], ["O", 0.9958, 0.9133, 0.2794], ["Be", 0.5609, 0.4685, 0.945], ["Be", 0.4607, 0.9767, 0.5238], ["O", 0.5238, 0.4486, 0.8074], ["La", 0.2356, 0.73, 0.8639], ["Be", 0.4201, 0.7258, 0.6569], ["La", 0.7149, 0.6405, 0.081], ["Be", 0.1489, 0.9683, 0.9878], ["La", 0.6922, 0.1846, 0.5254], ["La", 0.3758, 0.8228, 0.1452], ["La", 0.2668, 0.5324, 0.2618], ["O", 0.2481, 0.4839, 0.7156], ["O", 0.054, 0.3863, 0.7703]]}, "run_times": ["r²SCAN and HSE06 on the channel's crystal in our DFT code (8 atoms): 8 s on 16 vCPUs (Intel Xeon).", "melt, quench and vibrations of the glass with PET-MAD, 6 runs (121 atoms): 1,888 to 3,531 s each on 4 vCPUs (AMD EPYC, Intel Xeon).", "r²SCAN relaxation of the glass in our DFT code, 6 runs (121 atoms): 125 to 384 s each on 16 vCPUs (AMD EPYC, Intel Xeon).", "levels of the glass in our DFT code, once with HSE06 and twice with dielectric-dependent PBE0, 6 runs (121 atoms): 211 to 753 s each on 16 vCPUs (AMD EPYC, Intel Xeon).", "melt and quench of the insulator on the channel with PET-MAD, 10 runs (290 atoms): 890 to 1,743 s each on 16 vCPUs (AMD EPYC, Intel Xeon).", "r²SCAN relaxation of the stack in our DFT code, 10 runs (386 atoms): 164 to 440 s each on 16 vCPUs (AMD EPYC, Intel Xeon)."]}